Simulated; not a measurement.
{"formula": "Pd2AuBi2", "space_group": "Immm", "property": "optical response and colour of a metal", "method": {"name": "r²SCAN", "program": "dft", "known_error": "In our tests on 21 metals, its reflectance near 633 nm missed the measured one by 4 percentage points in the median, but by 19 to 28 in copper, TiN and AuAl₂, and in an earlier test by 38 in VN."}, "notes": ["The spectrum is that of independent particles, without local fields or spin–orbit coupling. The free electrons' damping isn't calculated, but taken as 0.1 eV. The transitions between bands are smeared by 0.1 eV, and their lifetimes, which would smooth peaks and dips, are left out.", "A reflectance is a flat surface's at normal incidence, and the colour is that of its mirror reflection in daylight. They and ε are means over polarisations. The film is free-standing and has that mean ε, and the sunlight is AM1.5G. The sphere is far smaller than the wavelength, and a value for a range is a mean over photon energy.", "r²SCAN puts the filled d bands of Au too high, so any transitions from them begin too low, in a true metal by some tenths of an eV.", "The lowest plasmon is taken as the first energy at which ε₁ rises through zero with an ε₂ under 2, or under 5 if that zero is sharp. The strongest peak of energy loss can lie far higher. Over 8 eV ε₁ often grazes zero, so the plasmon can be many eV wide, and another zero could have counted. Its energy hasn't been tested against measurement."], "structure": {"cell": {"a": 3.941, "b": 6.546, "c": 8.188}, "sites": [["Pd", "4g", 0, 0.2879, 0], ["Au", "2b", 0, 0.5, 0.5], ["Bi", "4i", 0, 0, 0.2929]], "relaxed_in": "r²SCAN", "starting_structure": "a calculated one from the Alexandria database"}, "values": {"unscreened_plasma_energy_of_free_electrons_eV": 4.96, "least_unscreened_plasma_energy_over_polarisations_eV": 4.06, "polarisation_of_plasmon_and_onset": "along c", "lowest_plasmon_eV": 12.02, "interband_onset_eV": null, "reflectance_percent": {"450 nm": 58, "550 nm": 61, "633 nm": 63, "650 nm": 64}, "permittivity_at_633_nm": {"ε1": -7.3, "ε2": 24}, "interband_ε2": {"0.5 eV": 56, "0.75 eV": 47, "1 eV": 44, "1.25 eV": 40, "1.5 eV": 36, "2 eV": 23, "3 eV": 17, "5 eV": 6.8}, "plasmonic_quality_−ε1/ε2_at_633_nm": 0.3, "colour_CIELAB": {"L*": 82, "a*": 1, "b*": 2, "C*": 2}, "sunlight_absorbed_by_an_opaque_piece_percent": 35, "daylight_through_a_10_nm_film_percent": 19, "width_of_hyperbolic_range_eV": 0.0, "absorption_of_a_small_sphere_in_water_um2_per_um3": {"400 to 700 nm": 13, "700 to 1350 nm": 3.7}, "mean_interband_ε2_from_800_to_2500_nm": 44}, "ground_state": {"method": "r²SCAN", "program": "dft", "energy_above_hull_meV_per_atom": 84, "magnetic_order": "none"}, "notes_on_the_results": {"notes": ["The free electrons' plasma energy is 4.96 eV (5.0 along a, 4.1 along b and 5.7 along c). The plasmon is given for light polarised along c, where the crystal conducts best. With the transitions between bands, the lowest plasmon lies at 12.02 eV, where that polarisation's ε₁ rises through zero and ε₂, with the free electrons' part, is 1.3.", "For light polarised along c, the ε₂ of the transitions between bands is already over 1 at 0.3 eV, the lowest energy that is looked at, so no onset is given. A clear window, in which it stays under 1 just above the plasmon, is looked for only where the plasmon lies under 5 eV.", "At 633 nm, depending on the polarisation, it reflects 66% along a, 57% along b and 66% along c, a contrast of 10 points by the unrounded values.", "The absorption of a small sphere of it in water has no strong, clear peak between 0.5 and 5 eV, but rises to 76 μm² per μm³ by 5 eV. The sphere's plasmon needs ε₁ near −3.5 and a small ε₂.", "From 0.90 eV to 1.69 eV, ε₁ is negative for one polarisation and positive for another, and that is the widest of several such stretches. But to count as hyperbolic it has to be larger in size than ε₂ in both, and no such range is 0.05 eV wide. Within that stretch it comes nearest at 1.12 eV, where ε is −0.46 + 44i along a, 7.1 + 33i along b and −25 + 58i along c."]}, "run_times": {"this_property": ["r²SCAN single point with independent-particle optics (5 atoms, 576 k-points, 288-point k-mesh for the optics, 86 bands, k·p interpolation between the k-points): 65 s on 4 vCPUs (Intel Xeon)."]}}